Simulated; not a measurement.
{"formula": "Sr2PrSbO6", "space_group": "P2_1/c", "property": "electronic permittivity and Born charges", "method": {"name": "HSE06 perturbation theory, with the ions held, on the structure from r²SCAN", "program": "our DFT code", "known_error": "In our tests of HSE06 on 19 crystals without moments, the electronic permittivity was typically 2% from the measured one, and at worst 35% too low, but no tested crystal had 4f in the core."}, "notes": ["The indices and the reflectance, at normal incidence, hold well below the gap and above the vibrations, and the polarisability is by Clausius and Mossotti's relation. A single permittivity is a mean over directions, and the single index and the reflectance follow from the mean electronic permittivity. The principal indices are listed lowest first, and the birefringence is their spread.", "Tensors have x along a and y in the plane of a and b, and a Born tensor is that of the atom at its site's listed position, with a row for each direction of the field. An element's sites are numbered in the structure's order.", "The structure's stability wasn't tested in HSE06.", "The values leave out spin–orbit coupling.", "The remaining notes are on the crystal's structure and ground state.", "Pr is calculated as trivalent, with its 4f electrons held in the core, so their moment and levels are left out. Its PAW file is pslibrary's, regenerated with an added f projector that was set by agreement with VASP.", "Pr's filled 4f level can really lie above the anions' bands, and narrow the gap greatly.", "The gap in r²SCAN is usually too narrow, unless a real 4f level lies inside it.", "The ground state's values with spin–orbit coupling are our DFT code's without it, plus the changes that VASP finds in r²SCAN, since our DFT code can't add it with our PAW files that hold 4f electrons in the core."], "caution": "Some of these results are doubtful; see the notes after them.", "structure": {"cell": {"a": 5.898, "b": 6.03, "c": 10.241, "beta": 124.74}, "sites": [["Sr", "4e", 0.2617, 0.0432, 0.7498], ["Pr", "2a", 0, 0, 0], ["Sb", "2d", 0.5, 0, 0.5], ["O", "4e", 0.1801, 0.0342, 0.2731], ["O", "4e", 0.2746, 0.6869, 0.0462], ["O", "4e", 0.3721, 0.2283, 0.0536]], "relaxed_in": "r²SCAN", "starting_structure": "a calculated one from the Open Quantum Materials Database"}, "values": {"electronic_permittivity": 3.63, "refractive_index": 1.9, "principal_refractive_indices": [1.897, 1.908, 1.909], "birefringence": 0.012, "reflectance_below_the_gap": 0.097, "electronic_polarisability_Å3_per_formula_unit": 16.7, "electronic_permittivity_tensor": [[3.64, 0, 0.01], [0, 3.64, 0], [0.01, 0, 3.6]], "born_charges_e": [{"site": "Sr", "mean": 2.46, "tensor": [[2.5, -0.11, -0.01], [-0.13, 2.47, 0.02], [-0.01, 0.01, 2.4]]}, {"site": "Pr", "mean": 4.25, "tensor": [[4.24, -0.25, 0.37], [0.1, 4.28, 0.11], [-0.21, 0.18, 4.23]]}, {"site": "Sb", "mean": 4.96, "tensor": [[4.92, -0.24, -0.36], [0.13, 5.01, -0.04], [0.25, -0.15, 4.95]]}, {"site": "O1", "mean": -2.36, "tensor": [[-1.98, -0.06, -0.09], [-0.13, -1.79, 0.03], [-0.07, 0.01, -3.29]]}, {"site": "O2", "mean": -2.36, "tensor": [[-2.61, 0.73, 0.03], [0.73, -2.62, 0.08], [0.02, 0.01, -1.85]]}, {"site": "O3", "mean": -2.35, "tensor": [[-2.49, -0.69, 0.07], [-0.72, -2.7, 0.1], [0.04, 0.14, -1.85]]}]}, "ground_state": {"method": "r²SCAN", "program": "our DFT code", "energy_above_hull_meV_per_atom": 0, "magnetic_order_without_4f_moments": "none"}, "notes_on_the_results": {"notes": ["The field's k-mesh was a little too coarse. So HSE06's response is corrected by two thirds of the change that r²SCAN shows from that mesh to a converged one, since HSE06's electronic permittivity changed by about that share in our tests. Uncorrected, the mean electronic permittivity is 3.58.", "The remaining notes are on the crystal's structure and ground state.", "Learned potentials relaxed some other structures of this formula and put them higher, and DFT didn't calculate them, so one may still be lower."]}, "run_times": {"this_property": ["Our DFT code, HSE06 single point (20 atoms, 8 k-points): 39 s on 16 vCPUs (AMD EPYC).", "Our DFT code, HSE06 DFPT permittivity and Born charges with their ground state (20 atoms, 8 k-points): 7.6 min on 16 vCPUs (AMD EPYC).", "Our DFT code, r²SCAN DFPT permittivity and Born charges with their ground state, 2 runs (20 atoms): 40 s (8 k-points) and 3.3 min (36 k-points, 144-point k-mesh for the field's response in a reduced basis) on 16 vCPUs (AMD EPYC).", "Together these used 3.3 vCPU-hours."]}}